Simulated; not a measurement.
{"formula": "SrV10O15", "space_group": "Cmce", "property": "surface energy and band edges", "of": {"face": "(1 1 0)", "termination": "O, with VO at 0.22 Å beneath it as cut"}, "method": {"name": "r²SCAN+U (U = 1 eV on V) on a slab", "program": "dft"}, "notes": ["The cut parts a slightly buckled plane of atoms, and a face that ends in the whole plane can have very different values.", "The cut breaks 19.3 V–O (2.00 to 2.08 Å) and 5.5 Sr–O (2.99 to 3.01 Å) bonds per nm², for the two new faces together.", "In the slab, the orbitals that have a U started from the crystal's own filling. The free atoms were slightly shaken. The outer ions' other fillings weren't searched, and one may lie lower.", "The slab is bare and stoichiometric. A learned potential (PET-OMat) chose its cut and starting positions, from which r²SCAN+U relaxed it.", "The remaining notes are on the crystal's structure and ground state.", "In our tests on oxides, the gap in r²SCAN with a U missed measured ones by 0.5 eV on average, and was about as often too wide as too narrow.", "r²SCAN+U can choose the wrong magnetic order, or give one to a crystal that really has none."], "caution": "Some of these results are doubtful; see the notes after them.", "structure": {"cell": {"a": 11.558, "b": 10.162, "c": 9.466}, "sites": [["Sr", "4a", 0, 0, 0], ["V", "8f", 0, 0.1785, 0.3693], ["V", "16g", 0.1246, 0.0853, 0.6432], ["V", "16g", 0.2444, 0.1661, 0.1179], ["O", "4b", 0.5, 0, 0], ["O", "8d", 0.2588, 0, 0], ["O", "8e", 0.25, 0.3226, 0.25], ["O", "8f", 0, 0.1523, 0.7609], ["O", "16g", 0.122, 0.2612, 0.0048], ["O", "16g", 0.1252, 0.0875, 0.2561]], "relaxed_in": "r²SCAN+U (U = 1 eV on V)", "starting_structure": "a measured one from the Crystallography Open Database", "slab": {"atoms": 104, "thickness_A": 15.3, "surface_cell": {"a": 7.67, "b": 9.47, "gamma": 90.0}}}, "values": {"surface_energy_J_per_m2": null, "ionisation_energy_eV": null, "electron_affinity_eV": null}, "ground_state": {"method": "r²SCAN+U", "program": "dft", "energy_above_hull_meV_per_atom": 0, "magnetic_order": "antiferromagnetic", "kind_of_order_is_decided_in_this_method": false}, "notes_on_the_results": {"notes": ["The slab, or the cell that it's set against, may not have kept the crystal's state of spins and orbitals. So its figures are unreliable, and none is given as a value.", "The remaining notes are on the crystal's structure and ground state.", "The magnetic order is undecided, since the lowest states are too close to rank with confidence.", "In its magnetic order, a distortion strains the crystal by up to 0.3% and shifts atoms by up to 0.02 Å, which is averaged out in the structure that is given."], "on_the_method": {"known_error": "None applies, since it gives no value."}}, "run_times": {"this_property": ["The learned potential PET-OMat, first guess at the structure, which DFT may not use (52 atoms): 14 s on 4 vCPUs (AMD EPYC).", "The learned potential PET-OMat, screening and relaxations of candidate slabs, 8 runs: from 9 s (at most 96 atoms) to 12 min (at most 200 atoms, 12 faces) on 16 vCPUs, summing to 22 min.", "r²SCAN+U single point, 5 runs (156 atoms, spin-polarised, cell with vacuum): from 14 min (12 k-points) to 78 min (40 k-points) on 32 vCPUs, summing to 3.2 h.", "r²SCAN+U single point, 7 runs (spin-polarised): from 93 s (52 atoms, 60 k-points) to 12 min (52 atoms, 440 k-points) on 16 vCPUs (AMD EPYC), summing to 34 min.", "r²SCAN+U relaxation in a fixed cell, 6 runs (spin-polarised): from 4.8 min (52 atoms, 60 k-points, 5 steps) to 18 min (104 atoms, 9 k-points, cell with vacuum, 14 steps) on 16 vCPUs (AMD EPYC), summing to 70 min.", "r²SCAN+U single point with band energies, 2 runs (52 atoms, bands at 1 k-point, spin-polarised): 39 s (16 k-points) and 73 s (45 k-points) on 16 vCPUs (AMD EPYC).", "HSE06 single point with band energies (52 atoms, 16 k-points, bands at 2 k-points, spin-polarised): 5.0 min on 32 vCPUs (AMD EPYC).", "Together these used 139 vCPU-hours.", "These runs were for 4 cuts of its faces together."]}}